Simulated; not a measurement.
{"series": "Capture at the (+1/0) level of defects on a site of Ge in germanium", "what_changes": "the atom that is put in", "about": "These values are gathered from the members' own records, and the series may have further members that aren't given here. A pair of members is compared in the methods that have both. The methods disagree on it if two put it in opposite orders, each by more than any stated margin, and it's otherwise too close to tell if one is within that margin. Signs are counted likewise. A percentage is null where the mean size is within the margin. Agreement between methods doesn't show that they're right.", "quantities": [{"quantity": "the level above the valence band, in eV", "methods_and_checks": ["DFT, in supercells of 120 to 224 sites, with the screened hybrid HSE06, r²SCAN with 1/ε∞ of exact exchange (DD-r²SCAN), the middle-range hybrid HISS and plain r²SCAN. Each has its own band edges and its own curves, along the line between the two charges' minima. A small v is a vacancy. HSE06's levels passed their lab check, missing 55 measured ones, mostly in Si, Ge and GaN, by 0.13 eV on average (10% of the gap), while HISS's and r²SCAN's failed it. HSE06's differences within a host missed by 0.14 eV, nearly their own mean size, its only three in oxides were about 0.4 eV too shallow, and no gate oxide or silicon nitride was checked."], "members": [{"member": "N_Ge", "HISS": 0.55, "r²SCAN": 0.06}, {"member": "S_Ge", "note": "Its own record has further notes. In S_Ge(0), S has left its site.", "DD-r²SCAN": 0.42, "HISS": 0.57}, {"member": "Co_Ge", "note": "Its own record has further notes. It's outside the gap in HSE06, DD-r²SCAN, HISS and r²SCAN.", "DD-r²SCAN": -0.23, "r²SCAN": -0.27}, {"member": "Se_Ge", "DD-r²SCAN": 0.49, "HISS": 0.82}, {"member": "Y_Ge", "note": "0 is never the stable charge. Its own record has further notes. In Y_Ge(+1), Y has left its site. In Y_Ge(0), Y has left its site."}, {"member": "Rh_Ge", "note": "Its own record has further notes.", "HISS": 0.35}, {"member": "Pd_Ge", "note": "Its own record has further notes. It's outside the gap in r²SCAN.", "DD-r²SCAN": 0.06, "HISS": 0.11}, {"member": "Ag_Ge", "note": "Its own record has further notes."}, {"member": "Ir_Ge", "note": "Its own record has further notes.", "DD-r²SCAN": 0.28, "HISS": 0.38}, {"member": "Pt_Ge", "note": "Its own record has further notes. It's outside the gap in r²SCAN.", "r²SCAN": 0.0}, {"member": "Au_Ge", "note": "Its own record has further notes."}]}, {"quantity": "the mean of the two charges' relaxation energies, in eV", "methods_and_checks": ["DFT, in supercells of 120 to 224 sites, with the screened hybrid HSE06, r²SCAN with 1/ε∞ of exact exchange (DD-r²SCAN), the middle-range hybrid HISS and plain r²SCAN. Each has its own band edges and its own curves, along the line between the two charges' minima. A small v is a vacancy. These missed their lab check: 20 in HSE06, mostly in GaN, were too large by 0.17 eV on average (53% of their mean), as an offset and not a factor, though changes within a host were good to 28%."], "members": [{"member": "N_Ge"}, {"member": "S_Ge", "note": "Its own record has further notes. In S_Ge(0), S has left its site. HSE06's and DD-r²SCAN's rest on an extended curve."}, {"member": "Co_Ge", "note": "Its own record has further notes."}, {"member": "Se_Ge"}, {"member": "Y_Ge", "note": "0 is never the stable charge. Its own record has further notes. In Y_Ge(+1), Y has left its site. In Y_Ge(0), Y has left its site."}, {"member": "Rh_Ge", "note": "Its own record has further notes."}, {"member": "Pd_Ge", "note": "Its own record has further notes."}, {"member": "Ag_Ge", "note": "Its own record has further notes."}, {"member": "Ir_Ge", "note": "Its own record has further notes."}, {"member": "Pt_Ge", "note": "Its own record has further notes."}, {"member": "Au_Ge", "note": "Its own record has further notes."}]}, {"quantity": "the classical barrier to capturing an electron, in eV, where the level is in the gap and the curves give one under 2.5", "methods_and_checks": ["DFT, in supercells of 120 to 224 sites, with the screened hybrid HSE06, r²SCAN with 1/ε∞ of exact exchange (DD-r²SCAN), the middle-range hybrid HISS and plain r²SCAN. Each has its own band edges and its own curves, along the line between the two charges' minima. A small v is a vacancy. These missed their lab check: half of 16 in HSE06 were 0.12 to 2.3 eV where the measured activation energy is under 0.09, so a high one doesn't show that the real capture is slow."], "members": [{"member": "N_Ge", "note": "HSE06's, DD-r²SCAN's and r²SCAN's rest on an extended curve."}, {"member": "S_Ge", "note": "Its own record has further notes. In S_Ge(0), S has left its site. HSE06's is not found, as the level stops moving. In HSE06 the carrier moves to other atoms on the way to the conduction band, and the curves follow it."}, {"member": "Co_Ge", "note": "Its own record has further notes."}, {"member": "Se_Ge", "note": "HSE06's is 0.9 to 2.3, by where the extension begins."}, {"member": "Y_Ge", "note": "0 is never the stable charge. Its own record has further notes. In Y_Ge(+1), Y has left its site. In Y_Ge(0), Y has left its site. HSE06's rests on an extended curve."}, {"member": "Rh_Ge", "note": "Its own record has further notes. HSE06's, DD-r²SCAN's, HISS's and r²SCAN's rest on an extended curve."}, {"member": "Pd_Ge", "note": "Its own record has further notes. HSE06's rests on an extended curve."}, {"member": "Ag_Ge", "note": "Its own record has further notes. HSE06's is over 2.5. r²SCAN's rests on an extended curve."}, {"member": "Ir_Ge", "note": "Its own record has further notes. HSE06's is not found, as the level stops moving. HISS's and r²SCAN's rest on an extended curve."}, {"member": "Pt_Ge", "note": "Its own record has further notes. HSE06's rests on an extended curve."}, {"member": "Au_Ge", "note": "Its own record has further notes. HSE06's is over 2.5. r²SCAN's rests on an extended curve."}]}, {"quantity": "the classical barrier to capturing a hole, in eV, where the level is in the gap and the curves give one under 2.5", "methods_and_checks": ["DFT, in supercells of 120 to 224 sites, with the screened hybrid HSE06, r²SCAN with 1/ε∞ of exact exchange (DD-r²SCAN), the middle-range hybrid HISS and plain r²SCAN. Each has its own band edges and its own curves, along the line between the two charges' minima. A small v is a vacancy. These missed their lab check: half of 16 in HSE06 were 0.12 to 2.3 eV where the measured activation energy is under 0.09, so a high one doesn't show that the real capture is slow."], "members": [{"member": "N_Ge"}, {"member": "S_Ge", "note": "Its own record has further notes. In S_Ge(0), S has left its site.", "HISS": 0.0}, {"member": "Co_Ge", "note": "Its own record has further notes."}, {"member": "Se_Ge", "note": "HSE06's is over 2.5."}, {"member": "Y_Ge", "note": "0 is never the stable charge. Its own record has further notes. In Y_Ge(+1), Y has left its site. In Y_Ge(0), Y has left its site. HSE06's rests on an extended curve.", "DD-r²SCAN": 0.0}, {"member": "Rh_Ge", "note": "Its own record has further notes. HSE06's, DD-r²SCAN's and HISS's rest on an extended curve."}, {"member": "Pd_Ge", "note": "Its own record has further notes.", "DD-r²SCAN": 0.0, "HISS": 0.0}, {"member": "Ag_Ge", "note": "Its own record has further notes. HSE06's, DD-r²SCAN's and r²SCAN's rest on an extended curve.", "r²SCAN": 0.0}, {"member": "Ir_Ge", "note": "Its own record has further notes. DD-r²SCAN's rests on an extended curve."}, {"member": "Pt_Ge", "note": "Its own record has further notes. HISS's rests on an extended curve.", "DD-r²SCAN": 0.0, "HISS": 0.0}, {"member": "Au_Ge", "note": "Its own record has further notes. HSE06's, HISS's and r²SCAN's rest on an extended curve.", "DD-r²SCAN": 0.06}]}]}